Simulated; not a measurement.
{"formula": "RbBeRhSe3", "space_group": "Cmcm", "property": "refractive index and optical absorption", "method": {"name": "r²SCAN by independent particles, moved to HSE06's gap, without excitons, local fields, phonons or spin–orbit coupling", "program": "dft", "known_error": "In our tests on 54 crystals with direct gaps over 1.2 eV, it missed the refractive index measured below the gap by 3% on average, while Abbe numbers were about a quarter too high, and absorption near the edge was often only half the measured."}, "notes": ["The onsets share the error of HSE06's gap. In our tests on 13 compounds of Ru, Rh or Os without moments, to which it gave under 2.3 eV, HSE06's gap was always wider than the measured one, by 0.35 eV on average.", "Coordinates of k are in the reciprocal axes of the conventional cell."], "caution": "Some of these results are doubtful; see the notes after them.", "structure": {"cell": {"a": 3.803, "b": 15.066, "c": 9.747}, "sites": [["Rb", "4c", 0, 0.2531, 0.25], ["Be", "4c", 0, 0.5326, 0.25], ["Rh", "4a", 0, 0, 0], ["Se", "4c", 0, 0.9449, 0.25], ["Se", "8f", 0, 0.3945, 0.5537]], "relaxed_in": "r²SCAN", "starting_structure": "a calculated one from the Open Quantum Materials Database"}, "values": {"refractive_index_at_long_wavelengths": 3.29, "electronic_permittivity": 10.9, "refractive_index_at_589_nm": 3.36, "refractive_index_at_589_nm_by_polarisation": {"along a": 3.53, "along b": 3.26, "along c": 3.47}, "birefringence_at_long_wavelengths": 1.495, "birefringence_at_589_nm": 0.265, "abbe_number": null, "onset_of_direct_absorption_at_1_per_μm_eV": 1.02, "onset_above_band_gap_eV": 0.01, "onset_of_direct_absorption_at_10_per_μm_eV": 1.04, "direct_absorption_at_589_nm_per_μm": 22, "efficiency_of_an_ideal_solar_cell_0.5_μm_thick_by_direct_absorption_percent": 31.3}, "ground_state": {"method": "r²SCAN", "program": "dft", "energy_above_hull_meV_per_atom": 49, "magnetic_order": "none"}, "notes_on_the_results": {"notes": ["Every transition is moved up by 0.32 eV, which makes the least direct gap 1.02 eV, as in HSE06. That is also its band gap, to within 0.02 eV.", "The transition across r²SCAN's least direct gap, at the zone-boundary point k = (0, 1, 0), is forbidden or nearly so: its Kane energy 2|p|²/m is under 0.01 eV. The first transition at that point whose mean Kane energy is 1 eV or more lies 0.07 eV higher. But absorption is strong just above that gap, so the transition across the least direct gap doesn't describe the edge.", "Some polarisation reaches 1 per μm at 1.02 eV, and at 1.62 eV all of them do, a spread of 0.60 eV. By axis, it is first reached at 1.14 eV along a, 1.62 eV along b and 1.02 eV along c.", "Up to 8 eV, the mean ε₂, smoothed by 0.1 eV, has peaks of 14 at 1.1 eV, 8.7 at 2.7 eV, 5.5 at 5.5 eV and 6.6 at 7.2 eV.", "Light of 589 nm lies above the direct gap, so the index there is the real part of a complex one, which we haven't tested and which can change fast with the wavelength. The mean index doesn't rise from 656 nm to 486, where it is 3.43 and 3.12, so it has no Abbe number.", "Sunlight (AM1.5G) offers 47.4 mA/cm² above the band gap of 1.01 eV, of which a film 500 nm thick on a mirror, with no reflection at its front, absorbs 47.0. With only the radiative loss of a perfect absorber with that gap, a film's efficiency would be 31.3%.", "Spin–orbit coupling, which is left out, narrows the band gap by 0.06 eV, and may move the onsets by as much.", "The remaining notes are on the crystal's structure and ground state.", "At its size, the gap in r²SCAN is typically 20 to 40% too narrow, by our tests, and can be under half the real one."]}, "run_times": {"this_property": ["HSE06 single point with band energies (12 atoms, 81 k-points, bands at 9 k-points): 61 s on 16 vCPUs (Intel Xeon).", "HSE06 single point (12 atoms, 81 k-points): 36 s on 16 vCPUs (Intel Xeon).", "r²SCAN single point with independent-particle optics (12 atoms, 120 k-points, 60-point k-mesh for the optics, 138 bands, k·p interpolation between the k-points): 2.0 min on 4 vCPUs (Intel Xeon).", "r²SCAN single point with independent-particle optics (12 atoms, 120 k-points, 1 k-point for the optics, 28 empty bands): 39 s on 4 vCPUs (Intel Xeon).", "Together these used 37 vCPU-minutes."]}}